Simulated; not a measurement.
{"formula": "LaIr2P2", "space_group": "I4/mmm", "property": "Mössbauer parameters", "of": {"nucleus": "193Ir"}, "method": {"name": "r²SCAN", "program": "dft", "known_error": "These runs use's own PAW data, which differ from the ground state's."}, "notes": ["Spin–orbit coupling is left out, which can move the gradients at and beside Ir. In our tests it moved some heavy elements' by next to nothing, and Bi's in Bi₂Se₃ by over half."], "caution": "The crystal's structure or ground state is in some doubt; see the notes after the results.", "values": {"sites": {"Ir": {"isomer_shift_mm_per_s": 0.74, "quadrupole_splitting_mm_per_s": 0.88, "Vzz_1e21_V_per_m2": 5.71, "asymmetry": 0, "Vzz_axis": "along c"}}}, "structure": {"cell": {"a": 4.375, "c": 9.238}, "sites": [["La", "2a", 0, 0, 0], ["Ir", "4e", 0, 0, 0.3517], ["P", "4d", 0, 0.5, 0.25]], "relaxed_in": "r²SCAN", "starting_structure": "a calculated one from the Alexandria database"}, "ground_state": {"method": "r²SCAN", "program": "dft", "energy_above_hull_meV_per_atom": 71, "magnetic_order": "none"}, "notes_on_the_results": {"notes": ["The parameters are for atoms at rest. Velocities are for the γ ray of 73 keV. The splitting has the sign of eQVzz, for the ground level's tabulated quadrupole moment Q of +751 mb (Stone, IAEA, INDC(NDS)-0833, 2021).", "By Löwdin's projections in the DFT code, Ir's d orbitals hold 8.01 electrons, and dxy + dx²−y² − (dxz + dyz)/2 − dz² is −0.22, with z along the axis of Vzz. These counts move charge from anions to cations, so they compare only between sites with like neighbours, and to about 0.03 electron. A positive imbalance makes Vzz more positive, but uneven p orbitals, which aren't counted, often outweigh it.", "The isomer shift is against Ir metal, from the density at the nucleus by a straight line that is fitted to the measured shifts of 7 sites. So few sites make the known error itself unsure, and five of them are complex ions, which we calculated in salts of our own choice.", "The remaining notes are on the crystal's structure and ground state.", "The crystal lies 71 meV per atom above another structure of this formula, one from our own calculations in space group C2."]}, "run_times": {"this_property": ["r²SCAN single point with electric field gradients (5 atoms, 4,500 k-points): 26 s on 4 vCPUs (Intel Xeon).", "r²SCAN single point with electric field gradients on a coarser k-mesh as a check (5 atoms, 2,025 k-points): 18 s on 4 vCPUs (Intel Xeon).", "r²SCAN single point (5 atoms, 972 k-points): 9 s on 4 vCPUs (AMD EPYC).", "Together these used 3.5 vCPU-minutes."]}}